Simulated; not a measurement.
{"formula": "NiIn2SnO6", "space_group": "R3", "property": "band gap", "method": {"name": "HSE06, without phonons or spin–orbit coupling, but for the values that name the coupling", "program": "dft", "known_error": "In our tests on 44 magnetic insulators of 3d metals, HSE06 missed the measured gap, mostly an edge of absorption, by 0.7 eV on average, and was usually too wide."}, "notes": ["Whether the gap is direct is judged in the zone of the magnetic cell, which is twice as large as the crystal's primitive cell and folds its bands.", "Excitations within a partly filled d shell can absorb light far below this gap.", "That is with the moments along c, and is only an estimate, since a magnet's band edges may be other states in the two methods.", "The remaining notes are on the crystal's structure and ground state.", "r²SCAN+U can choose the wrong magnetic order, or give one to a crystal that really has none."], "values": {"band_gap_eV": 2.83, "gap_type": "direct", "least_direct_gap_eV": 2.83, "band_gap_with_spin_orbit_eV": 2.82, "sizes_of_the_largest_moments_within_atomic_spheres_μB": {"Ni": 1.73}}, "structure": {"cell": {"a": 5.378, "c": 14.243}, "sites": [["Ni", "3a", 0, 0, 0], ["In", "3a", 0, 0, 0.2129], ["In", "3a", 0, 0, 0.7122], ["Sn", "3a", 0, 0, 0.5009], ["O", "9b", 0.0183, 0.7137, 0.5996], ["O", "9b", 0.0218, 0.3111, 0.1007]], "relaxed_in": "r²SCAN+U (U = 2.4 eV on Ni)", "starting_structure": "a calculated one from the Alexandria database"}, "ground_state": {"method": "r²SCAN+U", "program": "dft", "energy_above_hull_meV_per_atom": 39, "band_gap_eV": 1.91, "band_gap_with_spin_orbit_eV": 1.9, "magnetic_order": "antiferromagnetic"}, "notes_on_the_results": {"notes": ["The gap with spin–orbit coupling is HSE06's, less the 0.01 eV that the coupling takes from the gap in r²SCAN+U on this structure."]}, "run_times": {"this_property": ["HSE06 single point with band energies (20 atoms, 32 k-points, bands at 1 k-point, spin-polarised): 72 s on 16 vCPUs (AMD EPYC)."]}}